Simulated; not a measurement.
{"formula": "ZrCuGeAs", "space_group": "P4/nmm", "property": "phonon-limited electrical resistivity", "method": {"name": "Harmonic phonons and their coupling to the electrons by linear response in r²SCAN, without spin–orbit coupling, and then the Boltzmann equation, whose result our own script scales to the converged plasma energy", "program": "dft", "known_error": "In our tests it gave 0.35 to 1.6 times the measured resistivities of 37 compounds, and typically 0.85 times."}, "notes": ["The mesh of phonons stands for a supercell 11 Å wide. The electrons' smearing of 0.4 eV, with which the phonons were calculated, can hide a weak charge-density wave. For the sums over the Fermi surface, the phonons and their coupling were interpolated onto a much denser mesh.", "The resistivity that is given without an axis is the inverse of the conductivity's mean over directions, the mean free path is a mean too, and the plasma energy a root mean square.", "The mean free path isn't scaled to the converged plasma energy, and its convergence with the mesh for the Fermi surface wasn't checked. With an eighth of the points on the mesh for the Fermi surface, the resistivity comes out within 1%, and the wire's differs by under 1%. The full mesh's density of states is within 3% of the converged one. The phonons' own mesh wasn't refined. At q = (0.5, 0, 0), q = (0.5, 0, 0.5), q = (0.5, 0.5, 0) and q = (0.5, 0.5, 0.5) in the reciprocal axes of the cell that is given, where a distortion would double the primitive cell, the phonons are merely interpolated, so an instability there could be missed.", "In our tests on 20 superconductors, λ in r²SCAN was typically 1.5 times the value inferred from experiment."], "caution": "Some of these results are doubtful; see the notes after them.", "values": {"resistivity_300K_microohm_cm": 18, "resistivity_by_axis_300K_microohm_cm": {"a": 13, "c": 53}, "resistivity_rise_300K_percent_per_K": 0.38, "resistivity_77K_microohm_cm": 2.1, "resistivity_of_8nm_wire_along_best_of_three_axes_300K_microohm_cm": 55, "current_weighted_mean_free_path_300K_nm": 22, "drude_lifetime_300K_fs": 29, "electronic_thermal_conductivity_by_wiedemann_franz_300K_W_per_m_K": 42, "plasma_energy_eV": 3.1, "plasma_energy_by_axis_eV": {"a": 3.6, "c": 1.8}, "root_mean_square_fermi_speed_1e6_m_per_s": 0.7, "states_of_both_spins_at_fermi_level_per_eV_per_atom": 0.12, "electron_phonon_coupling_lambda": 0.15, "transport_electron_phonon_coupling": 0.15, "phonon_energy_below_which_half_of_the_transport_coupling_lies_meV": 24, "phonon_energy_below_which_half_of_the_resistivity_at_77K_lies_meV": 21}, "structure": {"origin_choice": 2, "cell": {"a": 3.711, "c": 9.67}, "sites": [["Zr", "2c", 0.25, 0.25, 0.2733], ["Cu", "2a", 0.75, 0.25, 0], ["Ge", "2b", 0.75, 0.25, 0.5], ["As", "2c", 0.25, 0.25, 0.8263]], "relaxed_in": "r²SCAN", "starting_structure": "a calculated one from the Materials Project"}, "ground_state": {"method": "r²SCAN", "program": "dft", "energy_above_hull_meV_per_atom": 2, "magnetic_order": "none"}, "notes_on_the_results": {"notes": ["The density of states is averaged over much less than 0.1 eV, and a mean over that range differs from it.", "In μΩ cm, the resistivity is 1207 times the transport coupling, λ_tr, over the square of the plasma energy in eV, times 0.94 for how fully 300 K excites the phonons, and times 0.99 for the rest: the current favours the states that scatter least, and the bands change within kT of the Fermi level. The rise with temperature and the value at 77 K are by Ziman's formula, which at 77 K lay 10 to 80% above the full Boltzmann equation in our tests.", "The wire is a square one along a, the best of three directions at right angles, whose walls scatter every electron diffusely. Wires in other directions may differ: in our two tests on cubic metals, they gave up to 7% more in NiAl, and about twice as much in ReO₃."]}, "run_times": {"this_property": ["r²SCAN single point, 2 runs (8 atoms): 7 s (72 k-points) and 17 s (845 k-points) on 4 vCPUs (AMD EPYC).", "r²SCAN relaxation (8 atoms, 294 k-points, 3 steps): 14 s on 4 vCPUs (AMD EPYC).", "r²SCAN DFPT electron–phonon coupling with its ground state, Boltzmann resistivity and Eliashberg equations (8 atoms, 486 k-points, 18-point q-mesh, 9,216-point fine k- and q-mesh): 17 min on 60 vCPUs (Intel Xeon).", "Together these used 17 vCPU-hours."]}}